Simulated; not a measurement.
{"formula": "Nb2Ni3Ga", "space_group": "P6_3/mmc", "property": "magnetic moments under pressure", "method": {"name": "r²SCAN, from cells of slightly less and more volume with the shape and atoms relaxed, at 0 K", "program": "dft", "known_error": "In our tests of r²SCAN on three strongly magnetic metals, the net moment's fall with pressure was within 12% of the measured one in two of them, but three times too small in YFe₂, and in 29 crystals whose d ln m/d ln V was 1 or more, another meta-GGA found no magnetic order in half, and typically differed by a factor of two in the rest."}, "notes": ["The remaining notes are on the crystal's structure and ground state.", "r²SCAN can give a metal moments that are too large, or that the real one lacks, and can choose the wrong order."], "values": {"log_moment_slope_with_log_volume": 2.77, "hydrostatic_bulk_modulus_GPa": 200}, "structure": {"cell": {"a": 4.881, "c": 7.752}, "sites": [["Nb", "4f", "1/3", "2/3", 0.0645], ["Ni", "6h", 0.8291, 0.6582, 0.25], ["Ga", "2a", 0, 0, 0]], "relaxed_in": "r²SCAN", "starting_structure": "a calculated one from the Materials Project"}, "ground_state": {"method": "r²SCAN", "program": "dft", "energy_above_hull_meV_per_atom": 23, "magnetic_order": "ferromagnetic"}, "notes_on_the_results": {"notes": ["With 2% less and more volume (steps of 0.02 in ln V), and the shape and atoms relaxed, in the same magnetic order, the pressure changes by +4.19 and −3.83 GPa, which is a bulk modulus of 200 GPa. Each 1% of volume changes a by 0.37% and c by 0.27%.", "The integral of the spin density's size, which is 0.50 μB per atom, changes by −5.67% when squeezed and by +5.40% when stretched, so d ln m/d ln V is 2.77. The net moment changes by −0.142 and +0.135 μB per formula unit."]}, "run_times": {"this_property": ["r²SCAN relaxation in a fixed cell, 5 runs (12 atoms, 700 k-points, spin-polarised): from 16 s to 27 s (both of those: 3 steps) on 16 vCPUs (AMD EPYC), summing to 1.9 min."]}}